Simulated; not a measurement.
{"formula": "Sr6CuAu", "space_group": "P-31c", "property": "electric field gradients and quadrupole couplings", "method": {"name": "r²SCAN", "program": "dft", "known_error": "In our tests on 74 crystals, 83 quadrupole couplings of various elements lay typically 10% from the measured ones, and within 25% four times in five, though small ones can be far off."}, "notes": ["The gradients are for atoms at rest. Vzz is the tensor's principal value of largest size. A coupling is the size of eQVzz/h, for the isotope's tabulated quadrupole moment Q (Stone, IAEA, INDC(NDS)-0833, 2021). The gradients are calculated with harder PAW data than usual, which can change the gradients at elements other than Au by about a tenth.", "Spin–orbit coupling is left out, which can move the gradients at and beside Au. In our tests it moved some heavy elements' by next to nothing, and Bi's in Bi₂Se₃ by over half."], "caution": "Some of these results are doubtful; see the notes after them.", "values": {"sites": {"Sr": {"Vzz_1e21_V_per_m2": -4.67, "asymmetry": 0.34, "isotope": "87Sr", "quadrupole_coupling_size_MHz": 34.4, "highest_NQR_line_MHz": 5.68}, "Cu": {"Vzz_1e21_V_per_m2": 0.36, "asymmetry": 0.0, "isotope": "63Cu", "quadrupole_coupling_size_MHz": 1.93, "highest_NQR_line_MHz": 0.965}}}, "structure": {"cell": {"a": 7.603, "c": 14.431}, "sites": [["Sr", "12i", -0.0032, 0.3284, 0.6247], ["Cu", "2b", 0, 0, 0], ["Au", "2c", "1/3", "2/3", 0.25]], "relaxed_in": "r²SCAN", "starting_structure": "a calculated one from the Alexandria database"}, "ground_state": {"method": "r²SCAN", "program": "dft", "energy_above_hull_meV_per_atom": 31, "magnetic_order": "none"}, "notes_on_the_results": {"notes": ["By Löwdin's projections, Au's d orbitals hold 9.67 electrons, and dxy + dx²−y² − (dxz + dyz)/2 − dz² is 0.00, with z along the axis of Vzz. These counts move charge from anions to cations, so they compare only between sites with like neighbours, and to about 0.03 electron. A positive imbalance makes Vzz more positive, but uneven p orbitals, which aren't counted, often outweigh it.", "At Sr and Cu, a coarser mesh of k-points may change the gradient by up to a quarter, or by 0.04 × 10²¹ V/m² where it is small."]}, "run_times": {"this_property": ["r²SCAN single point with electric field gradients, 2 runs (16 atoms, 800 eV cutoff): 43 s (196 k-points) and 65 s (324 k-points) on 16 vCPUs.", "r²SCAN single point (16 atoms, 196 k-points): 26 s on 16 vCPUs (Intel Xeon).", "Together these used 36 vCPU-minutes."]}}